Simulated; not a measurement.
{"compound": "Ga(C5H6ClO2)3", "formula": "C15H18Cl3GaO6", "g_per_mol": 470.4, "ligands_with_charges_guessed_from_their_bond_lengths": {"C5H6ClO2": "CC(=O)C(Cl)=C(C)[O-], bound by 2 O in the start"}, "crystal": "This packing is hypothetical. The start is the measured structure of Al(C5H6ClO2)3 (at 293 K, Perdih, 2012, doi:10.1107/S1600536812023203; COD 2235088), with its Al replaced by Ga. A real crystal of the compound, if there is one, may pack or join in another way, which would probably make it less volatile. As it's used here, it's in C2/c and is made of molecules, with 2 C15H18Cl3GaO6 in a primitive cell.", "method": "Plane-wave PAW DFT in VASP 6.6.1, at 520 eV, without spin–orbit coupling. rev-vdW-DF2 relaxed the crystal, with its cell and in its starting symmetry unless a mode at Γ proved clearly unstable, and the free molecule. r²SCAN-D4, r²SCAN+rVV10 and, in all but the dearest crystals, PBE0-D4 are single points on those structures. The compound is taken to stay this crystal and to evaporate whole: melting, other crystal forms, the loss of a ligand and decomposition weren't calculated, so a value doesn't show that it can be sublimed. Each molecule is in a cube that keeps it over 9 Å from its images, with a dipole correction. The crystal's k-mesh is 2×2×1 for its energies, in a primitive cell of 8.0×8.0×15.4 Å. PBE0's exact exchange is cut off at 7 Å in both phases. No larger or smaller molecule was tried in the vapour. Its vibrations weren't calculated, so it has no vapour pressure, and the crystal's stability is untested.", "known_errors": ["In a check against measurements, rev-vdW-DF2 met our marks for enthalpies and temperatures, but missed our mark for changes between like compounds. They're mostly halides, carbonyls, cyclopentadienyls and β-diketonates, with no amide or alkoxide. Some vibrations, single points and gases' shapes were redone after its first scores.", "On 69 measured crystals the enthalpy's mean error was 13% in rev-vdW-DF2, 13% in r²SCAN-D4, 19% in r²SCAN+rVV10 and 11% in PBE0-D4, with biases of +8%, +3%, +17% and +3%. Part of that is the measurements', as two of one compound differ by 13% on average, in the 39 that have several. In rev-vdW-DF2 the change between 92 like pairs was off by 14 kJ/mol (81% of its mean size), with the right sign in 40 of the 53 changes of 10 kJ/mol or more.", "On 29, the kelvins at which a measured pressure is reached were off by 8%, 12%, 8% and 12%, in that order of methods, and the pressures by a mean 1.0, 1.6, 1.0 and 1.7 powers of ten. For the 16 metal-organics, hypothetical packings included, log10 of the calculated pressure over the measured one averaged +1.2, +1.9, +0.1 and +2.4, and 9 M(acac)3's entropies of sublimation were 12 to 20% too high, which r²SCAN+rVV10's high enthalpies offset.", "Hypothetical packings were off by 24% in 25 enthalpies and 15% in 6 temperatures, in rev-vdW-DF2. The worst temperature, ZrBr4's, was off by -44%.", "A second DFT program, our DFT code, repeated 44 early crystals' static energies on the same structures. It differed by a mean 1.5% in r²SCAN+rVV10, but was always lower in rev-vdW-DF2: by 4 to 7% for compounds with carbon, and by up to 18% for halides.", "In small crystals, 680 eV (six tested) or finer grids (five) moved the static energies by 0.6% at most. Another 3 Å on the least vacuum and the mesh's least repeat (eleven) moved them by up to 0.3%, or 2% in SbI3. A larger cell for the vibrations moved six crystals' entropies by up to 1.6%, and their lowest optical modes by up to 7%, but in 39 whose first cell had forces of over 0.04 eV/Å it moved the entropy by up to 6%, and in 17 of those a low mode by 10 to 58%. ", "For a random 30 early molecules of over 35 atoms, a longer search of the gas's shapes, from another seed, gained at most 0.6 kJ/mol (0.3% of the static energy). "], "spin": {"net_unpaired_electrons": "0", "about": "No other spin of the crystal's own molecule was calculated."}, "sublimation": [{"change": "Ga(C5H6ClO2)3, crystal → Ga(C5H6ClO2)3, gas", "static_energy_kJ_per_mol": {"rev-vdW-DF2": 151.3, "r²SCAN-D4": 138.6, "r²SCAN+rVV10": 157.6, "PBE0-D4": 136.4, "range": "21.2 kJ/mol, 15% of their mean size"}, "enthalpy_at_298_K_kJ_per_mol_guessed_as_2RT_less": {"rev-vdW-DF2": 146.4, "r²SCAN-D4": 133.6, "r²SCAN+rVV10": 152.6, "PBE0-D4": 131.4, "range": "21.2 kJ/mol, 15% of their mean size"}}], "parts_of_the_first_static_energy_kJ_per_mol": {"parting_the_rigid_molecules_in_rev-vdW-DF2": 156.3, "their_relaxing_in_the_gas_in_rev-vdW-DF2": -4.9, "the_D4_term_of_r²SCAN-D4": 90.3, "the_D4_term_of_PBE0-D4": 155.2}, "in_rev-vdW-DF2": {"mean_bonds_Å": {"relaxed_crystal": {"Ga–O": 1.973}, "gas": {"Ga–O": 1.972}}, "crystal": {"density_g_per_cm3": 1.698, "short_contacts_between_molecules_Å": {"H···H": 2.11, "C···H": 2.77, "C···C": 3.45, "Ga···C": 4.39}, "space_group": "C2/c", "hall_symbol": "-C 2yc", "cell_Å_and_degrees": [12.657, 9.858, 15.39, 90.0, 106.636, 90.0], "fractional_sites": "Ga 0.0000 0.6491 0.7500; Cl 0.3589 0.3957 0.4503; Cl 0.0000 0.1356 0.7500; O 0.8872 0.7888 0.7024; O 0.0394 0.6479 0.6344; O 0.8857 0.5088 0.7087; C 0.9098 0.8122 0.5547; C 0.0000 0.3138 0.7500; C 0.8588 0.8427 0.6230; C 0.9966 0.7190 0.5626; C 0.8970 0.3791 0.7151; C 0.2661 0.4430 0.6047; C 0.0435 0.6967 0.4846; C 0.7926 0.2989 0.6814; H 0.1957 0.4051 0.5498; H 0.2915 0.5391 0.5804; H 0.2410 0.4611 0.6663; H 0.0653 0.7943 0.4593; H 0.9819 0.6487 0.4272; H 0.1159 0.6304 0.5062; H 0.7216 0.3677 0.6675; H 0.7844 0.2212 0.7304; H 0.7921 0.2453 0.6184"}, "gas": {"Ga(C5H6ClO2)3": {"search": "The learned potential OrbMol-v2 relaxed 16 shaken starts, with any groups turned, and no other isomer tried. DFT relaxed the shape that it has in the crystal's start, and the potential's lowest. The second ended lower, by 0.4 kJ/mol.", "ligand_atoms_at_bonding_distance": "Ga has 6 O", "dipole_D": 0.37, "structure_Å": "Ga -0.081 -0.256 -0.020; Cl -0.684 4.243 2.113; Cl -3.550 -3.893 -0.311; Cl 4.548 0.673 -1.720; O -1.644 0.930 0.223; O 0.841 0.675 1.467; O -0.795 -1.562 1.256; O -1.014 -1.133 -1.505; O 0.657 1.069 -1.297; O 1.524 -1.372 -0.254; C -0.549 2.601 1.507; C -2.288 -2.677 -0.222; C 2.898 0.281 -1.268; C -1.636 2.098 0.758; C 0.607 1.874 1.867; C -1.717 -2.433 1.046; C -1.910 -2.051 -1.430; C 1.898 1.224 -1.594; C 2.675 -0.978 -0.668; C -2.876 2.921 0.555; C 1.645 2.477 2.771; C -2.165 -3.209 2.252; C -2.549 -2.444 -2.732; C 2.242 2.484 -2.337; C 3.802 -1.956 -0.492; H -2.642 3.825 -0.030; H -3.286 3.268 1.515; H -3.617 2.318 0.019; H 1.198 2.817 3.718; H 2.093 3.368 2.301; H 2.422 1.730 2.965; H -2.045 -4.291 2.090; H -3.236 -3.039 2.445; H -1.575 -2.889 3.118; H -2.088 -1.866 -3.540; H -3.633 -2.249 -2.703; H -2.430 -3.522 -2.920; H 1.319 3.042 -2.533; H 2.758 2.259 -3.282; H 2.933 3.104 -1.744; H 3.400 -2.888 -0.079; H 4.560 -1.544 0.194; H 4.315 -2.149 -1.446"}}}, "run_times": ["r²SCAN single point on a molecule, to choose its spin, in VASP (43 atoms): 78 s on 16 vCPUs (AMD EPYC).", "rev-vdW-DF2 relaxation of a crystal and its cell in VASP (86 atoms): 730 s on 16 vCPUs (AMD EPYC).", "single points on a crystal, up to r²SCAN+rVV10, in VASP (86 atoms): 246 s on 16 vCPUs (AMD EPYC).", "single points on a crystal, up to PBE0, in VASP (86 atoms): 2,527 s on 16 vCPUs (AMD EPYC).", "rev-vdW-DF2 single point on a molecule in its crystal's shape, in VASP (43 atoms): 159 s on 16 vCPUs (AMD EPYC).", "a search of a molecule's shapes, with the learned potential OrbMol-v2 (43 atoms): 75 s on 8 vCPUs (AMD EPYC).", "rev-vdW-DF2 relaxation of a molecule in VASP, 2 runs (43 atoms): 904 to 1,981 s each on 16 vCPUs (AMD EPYC, Intel Xeon).", "single points on a molecule, up to r²SCAN+rVV10, in VASP (43 atoms): 615 s on 16 vCPUs (Intel Xeon).", "single points on a molecule, up to PBE0, in VASP (43 atoms): 879 s on 16 vCPUs (AMD EPYC)."]}